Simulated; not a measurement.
{"formula": "HoHS", "space_group": "P-6m2", "property": "band gap", "method": {"name": "HSE06, without phonons or spin–orbit coupling", "program": "our DFT code", "known_error": "In our tests on six semiconductors with 4f electrons in the core, HSE06's gap was narrower than the measured one, mostly an edge of absorption, by 0.35 eV on average and by up to 0.6."}, "notes": ["Real 4f levels can lie within the gap, and absorb light below it.", "The remaining notes are on the crystal's structure and ground state.", "Ho is calculated as trivalent, with its 4f electrons held in the core, so their moment and levels are left out. Its PAW file is pslibrary's, regenerated with an added f projector that was set by agreement with VASP."], "structure": {"cell": {"a": 3.71, "c": 3.718}, "sites": [["Ho", "1a", 0, 0, 0], ["H", "1c", "1/3", "2/3", 0], ["S", "1f", "2/3", "1/3", 0.5]], "relaxed_in": "r²SCAN", "starting_structure": "a calculated one, made by putting other elements into a structure from the Materials Project or the Crystallography Open Database and relaxing it with the learned potential PET-OMat"}, "values": {"band_gap_eV": 2.42, "gap_type": "indirect", "valence_top_at": "A", "conduction_bottom_at": "Γ", "least_direct_gap_eV": 3.05, "least_direct_gap_at": "A"}, "ground_state": {"method": "r²SCAN", "program": "our DFT code", "energy_above_hull_meV_per_atom": 0, "band_gap_eV": 2.12, "magnetic_order_without_4f_moments": "none"}, "run_times": {"this_property": ["Our DFT code, HSE06 single point (3 atoms, 6×6×6 k-mesh): 4 s on 16 vCPUs (AMD EPYC)."]}}